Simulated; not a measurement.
{"formula": "Nb3RuIr2", "space_group": "Cmmm", "property": "plasma frequency and Fermi velocity", "method": {"name": "r²SCAN", "program": "The DFT code and BoltzTraP2 26.3.1", "known_error": "In our tests on 28 metals, its plasma frequencies missed the measured ones by 13% in the median and were mostly too high, most of all in the magnets Fe and FeSn, at 1.7 and 2.6 times the measured."}, "notes": ["BoltzTraP2 interpolated the bands from 2412 irreducible k-points. The sums over the Fermi surface are at 300 K, without spin–orbit coupling. The plasma frequency is Drude's, unscreened. All electrons are taken to have one mean free path λ, which isn't calculated. Correlations that make electrons heavier are left out."], "structure": {"cell": {"a": 4.103, "b": 12.307, "c": 3.763}, "sites": [["Nb", "2a", 0, 0, 0], ["Nb", "4i", 0, 0.3342, 0], ["Ru", "2c", 0.5, 0, 0.5], ["Ir", "4j", 0, 0.1681, 0.5]], "relaxed_in": "r²SCAN", "starting_structure": "a calculated one from the Alexandria database"}, "values": {"plasma_frequency_eV": 7.04, "rms_fermi_velocity_1e5_m_per_s": 5.99, "resistivity_times_mean_free_path_1e-16_ohm_m2": 6.39, "lowest_plasma_frequency_eV": 6.82, "highest_plasma_frequency_eV": 7.42, "resistivity_times_mean_free_path_along_best_axis_1e-16_ohm_m2": 5.68, "resistivity_times_mean_free_path_along_worst_axis_1e-16_ohm_m2": 6.97}, "ground_state": {"method": "r²SCAN", "program": "dft", "energy_above_hull_meV_per_atom": 66, "magnetic_order": "none"}, "notes_on_the_results": {"notes": ["The plasma frequency is 7.42 eV along a, 6.87 along c and 6.82 along b, with a root mean square of 7.04. On their own k-mesh, these sums have 0.84 states per eV and atom at the Fermi level.", "The resistivity times λ is 5.68 × 10⁻¹⁶ Ω m² along a, 6.67 along c and 6.97 along b, with a harmonic mean of 6.39."]}, "run_times": {"this_property": ["r²SCAN single point with band energies, 4 runs (6 atoms, 480 k-points): from 14 s (bands at 136 k-points) to 25 s (bands at 320 k-points) on 4 vCPUs (AMD EPYC), summing to 81 s.", "r²SCAN single point with band energies, 4 runs (6 atoms, 480 k-points): from 9 s (bands at 342 k-points) to 16 s (bands at 1,206 k-points) on 16 vCPUs (AMD EPYC), summing to 51 s.", "BoltzTraP2, band interpolation and Boltzmann transport, 4 runs (6 atoms, 8 bands): from 9 s (136 irreducible k-points) to 41 s (2,412 irreducible k-points) on 4 vCPUs (AMD EPYC), summing to 86 s.", "Together these used 25 vCPU-minutes."]}}